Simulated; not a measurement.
{"formula": "Sr2YTaO6", "space_group": "C2/m", "property": "band gap", "method": {"name": "HSE06, without phonons or spin–orbit coupling, but for the values that name the coupling", "program": "dft"}, "notes": ["The change that spin–orbit coupling makes to the gap is from HSE06 made self-consistent with it.", "Coordinates of k are in the reciprocal axes of the conventional cell."], "structure": {"cell": {"a": 10.05, "b": 5.848, "c": 5.878, "beta": 125.07}, "sites": [["Sr", "4i", 0.2481, 0, 0.7352], ["Y", "2a", 0, 0, 0], ["Ta", "2d", 0, 0.5, 0.5], ["O", "4i", 0.2665, 0, 0.1781], ["O", "8j", 0.0493, 0.2617, 0.316]], "relaxed_in": "r²SCAN", "starting_structure": "a calculated one from the Alexandria database"}, "values": {"band_gap_eV": 5.35, "gap_type": "indirect", "valence_top_at": "zone-boundary point k = (1, 0, 0)", "conduction_bottom_at": "Γ", "least_direct_gap_eV": 5.49, "least_direct_gap_at": "Γ", "band_gap_with_spin_orbit_eV": 5.33, "least_direct_gap_with_spin_orbit_eV": 5.43}, "measured": ["Measured on Sr2YTaO6 (P21/c): band gap 4.7 eV (powder, diffuse reflectance).", "Measured on Sr2YTaO6 (P21/c): optical gap 4.7 eV (at room temperature, from the onset of optical absorption)."], "ground_state": {"method": "r²SCAN", "program": "dft", "energy_above_hull_meV_per_atom": 7, "band_gap_eV": 4.34, "band_gap_with_spin_orbit_eV": 4.3, "magnetic_order": "none"}, "notes_on_the_results": {"notes": ["The remaining notes are on the crystal's structure and ground state.", "The crystal lies 7 meV per atom above another structure of this formula, a measured one (COD 2100266) in space group P2_1/c."], "on_the_method": {"known_error": "In our tests on 35 oxides of early transition metals to which it gave over 4 eV, HSE06's gap was always wider than the measured one, mostly an edge of absorption, by 1.0 eV on average."}}, "run_times": {"this_property": ["HSE06 single point with band energies, 2 runs (10 atoms): 8 s (3×3×3 k-mesh, bands at 1 k-point) and 11 s (48 k-points, bands at 6 k-points) on 16 vCPUs (AMD EPYC).", "HSE06+SOC single point with band energies (10 atoms, 3×3×3 k-mesh, bands at 1 k-point): 32 s on 16 vCPUs (AMD EPYC).", "Together these used 14 vCPU-minutes."]}}